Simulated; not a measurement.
{"step": "CHOH* → COH* + H*", "face": "HfN(100)", "about": "Part of a network of reactions for the thermal atomic layer deposition of HfN on itself. The slab was cut from the crystal at rev-vdW-DF2's lattice (a = 4.529 Å), and is 6.9 Å thick, with its lowest 50% of atoms held and Hf and N outermost. In rev-vdW-DF2 it had the lowest surface energy of 6 endings with the film's own formula, of 6 low-index faces that aren't polar, each in its smallest cell. In rev-vdW-DF2's tests of this slab with Cl, CO and an adatom, a finer k-mesh than the energies' moved an energy of adsorption by up to 0.02 eV (1.1%), a wider cell (where the site was the same) by 0.01 eV (0.6%), and more held layers by 0.07 eV (3.0%), where the percentages are of those energies' mean size. Its low work function can bring the program's warning of density in the vacuum, but 7.5 Å more vacuum moved the energies of NH₃, NH₂ and Br by at most 0.001 eV (0.1% of their binding). Vibrations are taken on a rigid slab, so by the reduced mass the stretch of a bond to one of its N, other than H's, can be a quarter or more too low.", "method": "Plane-wave PAW DFT in our DFT code. rev-vdW-DF2 made the structures and vibrations, from starts that learned potentials proposed, and r²SCAN+rVV10, optB88-vdW and RPBE are single points on those structures. optB88-vdW is close kin to rev-vdW-DF2, so their agreement shows little, and RPBE has no dispersion, so it binds large fragments too weakly. A star marks what is adsorbed. Each fragment is alone in its cell on a clean face, where a film that grows is crowded and rough. Energies are electronic, with no zero-point energy unless they say so. The slab is Hf40N40, with its lowest 40 atoms held, in a cell of 1.03 nm² by 25 Å, with a dipole correction. Its k-mesh is 2×2 shifted for structures and 3×3 for energies, which are extrapolated from a Gaussian smearing of 0.2 eV. Each energy had a search for lower electronic states. rev-vdW-DF2's also tested for a magnet, and the other methods have spin only where it found one. Wavenumbers are with the slab held still, so by the reduced mass the stretch of a bond to one of its atoms is too low, by up to about half where that atom is much the lighter. Reactants and products are each at their lowest found, and apart, from runs that aren't among those timed here. Atoms count as bonded within 1.22 times the sum of their covalent radii plus 0.1 Å, and hollows of different stacking aren't told apart.", "search": "The learned potential PET-MAD began 18 scans and 40 guesses with the bonds half made, and refined the lowest, which it also tried at 24 other places. Another learned potential climbed from 32 copies of the lowest tops. DFT tried 2 of the lowest paths, and a lower one may exist. Moves between sites and conformers are taken to be faster than the step. One calculator jumped between all these structures, which is the likely cause of any warning on its trajectory's energy.", "known_errors": ["Against 15 barriers of small molecules on Ru, Rh, Ir and NiAl, derived from measurements (three are those of functionals that match molecular beams, one of them RPBE), the mean absolute error was 0.41 eV (46% of the mean size) in rev-vdW-DF2, 0.50 (55%) in r²SCAN+rVV10, 0.35 (39%) in optB88-vdW and 0.16 (18%) in RPBE. On average rev-vdW-DF2 put the 7 from the gas 0.56 eV (77%) too low, the 5 splittings on the surface 0.29 eV (31%) too low and the 3 recombinations 0.28 eV (22%) too high. In rev-vdW-DF2, 29 differences between them of over 0.2 eV (0.87 on average) were 58% off, and 86% had the right sign. So rev-vdW-DF2 missed our pass mark (0.2 eV and 25%, with differences under 50% off and 85% right in sign). RPBE met it. Trends between faces are barely tested. No measured case had a halogen, a precursor or a large ligand, or was on Mo or a silicide.", "A random 162 steps were searched again on PET-MAD alone, about three times as hard and from another seed. In rev-vdW-DF2 its top was over 0.1 eV lower (about 14% of a typical barrier) in 24, and that much higher in 11. Only 10 of the lower ones were converged saddles that lead to the products, and those were at most 0.5 eV lower.", "As a test of the program alone, VASP made r²SCAN+rVV10 single points on the same structures for 1099 steps of smaller fragments without spin. Its barriers differed from our DFT code's by a mean 0.004 eV (0.6% of their mean size), and by at most 0.03."], "outcome": "The top is a saddle that was converged on DFT's forces, with a negative curvature along its mode. DFT relaxations from its two sides gave the structures before and after it. Those could stop at 0.05 eV/Å, so either may be a shelf and no true minimum.", "top_above_the_reactants_eV": {"rev-vdW-DF2": 1.13, "r²SCAN+rVV10": 1.23, "optB88-vdW": 1.28, "RPBE": 1.34, "range": "0.21 eV, 17% of their mean size (0.15 eV without RPBE)"}, "reaction_energy_eV": {"rev-vdW-DF2": 0.38, "r²SCAN+rVV10": 0.26, "optB88-vdW": 0.42, "RPBE": 0.5, "range": "0.24 eV, 62% of their mean size (0.16 eV without RPBE)", "signs": "agree"}, "rates": {"about": "By transition-state theory, at kT/h over the highest in free energy of the top and the two sides, with no tunnelling, diffusion or count of equivalent paths. Where two fragments meet, a constant is per site, and is to be multiplied by both coverages. The adsorbate's atoms vibrate harmonically on a rigid slab, with imaginary modes and those under 50 cm⁻¹ raised to that, which understates the entropy of what is loosely bound.", "°C": [200, 300, 400], "forward": {"rev-vdW-DF2_zero_point_change_to_the_top_eV": -0.11, "rev-vdW-DF2_prefactor_over_the_top_at_300_°C_per_s": "3.1e+12", "log10_rate_constant_per_s": {"rev-vdW-DF2": [1.6, 3.5, 4.8], "r²SCAN+rVV10": [0.5, 2.6, 4.1], "optB88-vdW": [0.0, 2.2, 3.7], "RPBE": [-0.6, 1.7, 3.3], "range": [2.2, 1.8, 1.5], "range_without_RPBE": [1.6, 1.3, 1.1]}}, "backward": {"rev-vdW-DF2_zero_point_change_to_the_top_eV": 0.01, "rev-vdW-DF2_prefactor_over_the_top_at_300_°C_per_s": "5.1e+12", "log10_rate_constant_per_s": {"rev-vdW-DF2": [4.6, 6.0, 7.0], "r²SCAN+rVV10": [2.2, 4.1, 5.4], "optB88-vdW": [3.4, 5.0, 6.2], "RPBE": [3.7, 5.2, 6.4], "range": [2.4, 1.9, 1.6], "range_without_RPBE": [2.4, 1.9, 1.6]}}}, "in_rev-vdW-DF2": {"apart": {"CHOH*": "C to 1 Hf; O to 1 Hf", "COH*": "C to 2 Hf and 1 N; O to 1 Hf", "H*": "H to 1 Hf"}, "along_the_path": {"before": {"eV_against_the_top_on_the_structures_mesh": -0.89, "parting_C1–H2_Å": 1.11, "bonded": "C to 2 Hf and 1 N; O to 1 Hf"}, "top": {"eV_against_the_top_on_the_structures_mesh": 0.0, "parting_C1–H2_Å": 1.77, "bonded": "C to 3 Hf and 1 N; H to 1 Hf; O to 1 Hf"}, "after": {"eV_against_the_top_on_the_structures_mesh": -0.93, "parting_C1–H2_Å": 2.9, "bonded": "C to 3 Hf and 1 N; H to 1 Hf; O to 1 Hf"}}, "at_the_top": {"bonds_to_the_slab_Å": {"C1–N(s)": [1.4], "C1–Hf(s)": [2.22, 2.6, 2.76], "H2–Hf(s)": [1.97], "O3–Hf(s)": [2.69]}, "own_bonds_Å": {"C1–O3": 1.44, "O3–H4": 0.98}, "bader_charge_e": -0.61, "bader_charges_e": {"C1": 0.35, "H2": -0.4, "O3": -1.11, "H4": 0.55}, "work_function_eV": {"clean": 2.87, "with_it": 2.86}, "d_band_centre_of_the_bonded_atoms_when_clean_eV": 1.44, "largest_move_of_a_slab_atom_Å": 0.16, "wavenumbers_cm-1": "763i 117 177 376 451 482 656 754 934 1178 1407 3598", "structure_Å": "C1 0.00 0.00 1.18; H2 1.11 1.20 1.86; O3 0.32 -1.08 2.08; H4 -0.13 -0.90 2.93; Hf(s) 1.49 1.78 0.01; Hf(s) -1.65 0.79 -0.08; Hf(s) -0.58 -2.37 -0.10; N(s) 0.55 -0.33 -0.07"}}, "run_times": ["a search for a fragment's poses with the learned potential PET-MAD (84 atoms): 136 s on 16 vCPUs (Intel Xeon).", "a search for a step's saddles with the learned potential PET-MAD (84 atoms): 1,033 s on 16 vCPUs (Intel Xeon).", "rev-vdW-DF2 search for a saddle and its ends in our DFT code, with the learned potential PET-MAD choosing the steps (84 atoms): 2,478 s on 16 vCPUs (Intel Xeon).", "rev-vdW-DF2 relaxation of a slab in our DFT code (80 atoms): 41 s on 16 vCPUs (AMD EPYC).", "rev-vdW-DF2 single point on a slab in our DFT code, with a search for lower electronic states, 3 runs (80 to 84 atoms): 50 to 641 s each on 16 vCPUs (AMD EPYC, Intel Xeon).", "r²SCAN+rVV10 single point on a slab in our DFT code, with a search for lower electronic states, 2 runs (80 to 84 atoms): 185 to 273 s each on 16 vCPUs (AMD EPYC, Intel Xeon).", "optB88-vdW single point on a slab in our DFT code, with a search for lower electronic states, 2 runs (80 to 84 atoms): 68 to 93 s each on 16 vCPUs (AMD EPYC).", "RPBE single point on a slab in our DFT code, with a search for lower electronic states, 2 runs (80 to 84 atoms): 60 to 99 s each on 16 vCPUs (AMD EPYC).", "searches for saddles and their ends with a learned potential, and not DFT (84 atoms): 19 s on one shared H100.", "rev-vdW-DF2 force constants of an adsorbate by finite differences in our DFT code (84 atoms): 521 s on 16 vCPUs (AMD EPYC)."]}